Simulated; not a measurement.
{"formula": "Y6In2C", "space_group": "Fm-3m", "property": "electric field gradients and quadrupole couplings", "method": {"name": "r²SCAN", "program": "dft", "known_error": "In our tests on 74 crystals, none a known magnet or with a U, 83 quadrupole couplings lay typically 10% from the measured ones, but small ones can be far off, and in four salts with nearly degenerate d orbitals Fe's Mössbauer splittings were mostly 1.6 to 3 times too large."}, "notes": ["The gradients are for atoms at rest. Vzz is the tensor's principal value of largest size.", "Spin–orbit coupling is left out, which can move the gradients at and beside In. In our tests it moved some heavy elements' by next to nothing, and Bi's in Bi₂Se₃ by over half.", "The gradients are those of the magnetic state, whose order, uneven filling of the orbitals or slight distortion can give a site a gradient or an asymmetry that the structure's symmetry forbids. Where it makes a site's atoms differ, the largest is given."], "caution": "The crystal's structure or ground state is in some doubt; see the notes after the results.", "values": {"sites": {"Y": {"Vzz_1e21_V_per_m2": -11.4, "asymmetry": 0.0, "Vzz_axis": "along ⟨100⟩ (towards a neighbouring C)"}, "In": {"Vzz_1e21_V_per_m2": 0.0}, "C": {"Vzz_1e21_V_per_m2": 0.0}}}, "structure": {"cell": {"a": 9.813}, "sites": [["Y", "24e", 0.2448, 0, 0], ["In", "8c", 0.25, 0.25, 0.25], ["C", "4a", 0, 0, 0]], "relaxed_in": "r²SCAN", "starting_structure": "a calculated one from the Alexandria database"}, "ground_state": {"method": "r²SCAN", "program": "dft", "energy_above_hull_meV_per_atom": 16, "magnetic_order": "ferromagnetic", "kind_of_order_is_decided_in_this_method": false}, "notes_on_the_results": {"notes": ["Among the atoms of Y, Vzz lies along 3 different directions.", "The remaining notes are on the crystal's structure and ground state.", "DFT often gives a metal weak moments that the real one lacks, so this one's may not be real."]}, "run_times": {"this_property": ["r²SCAN single point with electric field gradients (9 atoms, 12×12×12 k-mesh, spin-polarised): 20 s on 16 vCPUs (AMD EPYC).", "r²SCAN single point with electric field gradients (9 atoms, 9×9×9 k-mesh, spin-polarised): 45 s on 4 vCPUs (AMD EPYC).", "Together these used 8.3 vCPU-minutes."]}}